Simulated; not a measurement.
{"formula": "Gd3YO6", "space_group": "R-3", "property": "vacancy", "of": {"defect": "Y vacancy", "site": ["Y", "3a", 0, 0, 0], "charge": 0}, "method": {"name": "r²SCAN supercell, relaxed in a fixed cell", "program": "dft", "known_error": "In 25 pure metals the vacancy's energy was 0.3 eV from the measured one on average and up to 1.1 eV off, and five vacancies other than O's in compounds with a gap were 0.2 to 1.1 eV too low; no alloy or metallic compound was checked, and of magnetic compounds only two oxides, whose O vacancies were 0.3 and 0.9 eV too high."}, "notes": ["It is in an antiferromagnetic supercell of 80 atoms that repeats every 11.4 Å.", "In the compound the chemical potential of Y is at most its element's, and wherever it is lower, the vacancy costs less by as much.", "Only the neutral defect was calculated, though in a crystal with a gap a charged one may cost less.", "An element's sites are numbered in the order in which the structure lists them.", "The remaining notes are on the crystal's structure and ground state.", "The gap in r²SCAN is typically 20 to 30% too narrow, by our tests.", "r²SCAN can choose the wrong magnetic order, or give one to a crystal that really has none."], "caution": "Some of these results are doubtful; see the notes after them.", "values": {"formation_energy_with_its_atom_put_in_its_element_eV": 13.57, "the_same_with_no_atom_moved_eV": 14.93, "element_as": "hcp Y (space group P6_3/mmc, ferromagnetic in r²SCAN, unlike the real metal; the moments lower that metal by about 40 meV per Y atom)", "change_of_net_moment_muB": 1.0}, "structure": {"cell": {"a": 9.727, "c": 11.405}, "sites": [["Gd", "18f", 0.0386, 0.2658, 0.2096], ["Y", "3a", 0, 0, 0], ["Y", "3b", 0, 0, 0.5], ["O", "18f", 0.0279, 0.1868, 0.8719], ["O", "18f", 0.0269, 0.2168, 0.4036]], "relaxed_in": "r²SCAN", "starting_structure": "a calculated one from the Materials Project"}, "ground_state": {"method": "r²SCAN", "program": "dft", "energy_above_hull_meV_per_atom": 15, "magnetic_order": "antiferromagnetic"}, "notes_on_the_results": {"notes": ["Of the sites that DFT relaxed, the cheapest is Y1.", "Relaxing moves the nearest atoms: 6 O by between 0.35 Å inwards and 0.19 Å outwards. That counts only the distance from the site, and the whole move is up to 1.23 Å. The distances that shorten by 0.4 Å or more, to under 3.6 Å, are 1 O–O from 3.38 to 1.33 Å, 1 Gd–O from 3.92 to 3.02 Å, 1 Gd–O from 3.92 to 3.18 Å, 1 Gd–O from 4.49 to 3.41 Å, 1 O–O from 3.55 to 2.94 Å, 1 O–O from 3.87 to 3.42 Å and 1 more, which may include new bonds.", "The crystal's gap in r²SCAN is 4.35 eV, and the vacancy leaves 1.0 electrons in it, about 0.3 eV above the valence band, and 1.0 empty states in it, about 1.2 eV above the valence band. Further filled levels lie up to about 0.2 eV above the valence band.", "Many real oxides, nitrides and halides trap a hole on one or two anions beside a cation's vacancy, and a functional without exact exchange tends to spread it. So such a vacancy's empty levels may lie much deeper in the gap, and nothing here shows that it is a shallow acceptor.", "A learned potential (PET-OMat) gave DFT its first guesses, and found no other low minimum by pushing the atoms around this vacancy. Six further starting structures for DFT had a new bond between two of the vacancy's anions, or one anion moved into the empty site. One of the first kind gave the lowest form. Also relaxed: Y1 from a starting structure with bonded anions, 0.46 eV higher (its largest move is O's 0.87 Å, its shortest new contact is O–O at 1.34 Å and its highest filled level lies about 0.5 eV above the valence band); Y2 from a starting structure with bonded anions, 0.57 eV higher (its largest move is O's 2.07 Å and its shortest new contact is O–O at 1.33 Å); Y1 from a starting structure with an anion in the empty site, 0.59 eV higher (its largest move is O's 0.18 Å and its highest filled level lies about 0.4 eV above the valence band); Y1 from its first guess, 0.64 eV higher; Y2 from a starting structure with bonded anions, 0.97 eV higher; Y2 from its first guess, 1.25 eV higher; Y2 from a starting structure with an anion in the empty site, 2.68 eV higher."]}, "run_times": {"this_property": ["The learned potential PET-OMat, relaxations of a supercell with a vacancy (79 atoms, 2 defect positions): 31 s on 16 vCPUs (Intel Xeon).", "r²SCAN relaxation in a fixed cell, 6 runs (4 k-points, spin-polarised): from 43 s (79 atoms, 6 steps) to 2.3 min (79 atoms, 12 steps) on 16 vCPUs, summing to 9.3 min.", "r²SCAN relaxation in a fixed cell, 3 runs (79 atoms, 4 k-points, spin-polarised): from 10 s (11 steps) to 11 s (14 steps) on one H100 GPU, summing to 31 s.", "r²SCAN single point, 3 runs (79 atoms, spin-polarised): from 30 s (4 k-points) to 3.0 min (3×3×3 k-mesh) on 16 vCPUs (AMD EPYC), summing to 4.1 min.", "r²SCAN single point, 6 runs (spin-polarised): from 13 s (20 atoms, 16 k-points) to 6.0 min (79 atoms, 4 k-points) on 4 vCPUs, summing to 15 min.", "Together these used 4.7 vCPU-hours and 31 s of an H100.", "Its runs, timed or not, include those on the perfect crystal, but not any shared ones behind its element's energy."]}}